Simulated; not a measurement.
{"material": "amorphous Ti₃₅Te₆₅ oxide", "nominal_atomic_percent": {"O": 66.67, "Te": 21.67, "Ti": 11.67}, "how_its_cells_were_made": "The learned potential PET-MAD-S 1.6 cooled 6 melts of about 102 atoms (starting temperature 3000 to 3800 K) at 65 to 84 K/ps, with its pressure corrected to DFT's, to 45% of their starting temperature, and then to 300 K in a few ps. VASP, in r²SCAN+rVV10 without spin, then relaxed each glass's atoms and volume at 0 K. Springs kept the hot anions from pairing. So fast a quench leaves more disorder than a real glass has, and the composition may really crystallise or unmix.", "cell": "Number 2 of 6. One cell's values scatter about the glass's.", "atoms_in_the_cell": {"O": 68, "Te": 22, "Ti": 12}, "structure": {"method": "A learned potential's quench, last relaxed in r²SCAN+rVV10 by our DFT code.", "cubic_cell_side_angstrom": 11.353, "positions_angstrom": {"O": [[6.32, 0.01, 10.1], [4.66, 4.76, 7.74], [5.96, 3.55, 2.08], [3.39, 1.89, 3.08], [7.68, 11.16, 3.21], [3.84, 8.64, 7.99], [4.75, 7.29, 4.21], [7.28, 8.72, 2.37], [6.15, 10.59, 6.48], [3.62, 5.41, 2.57], [5.56, 7.13, 6.88], [1.52, 1.87, 10.08], [3.28, 8.38, 1.84], [1.35, 1.54, 6.85], [3.49, 2.77, 6.25], [0.85, 10.67, 8.58], [3.06, 0.03, 1.12], [8.2, 8.96, 10.82], [10.85, 9.05, 10.61], [8.0, 0.86, 7.81], [5.78, 8.05, 10.11], [0.19, 8.53, 4.91], [10.18, 2.37, 9.82], [5.7, 6.89, 1.15], [1.43, 10.33, 2.86], [8.42, 0.37, 0.75], [2.46, 6.16, 7.89], [1.09, 2.16, 1.52], [6.93, 5.03, 6.33], [3.1, 4.14, 10.09], [0.1, 4.21, 11.2], [3.45, 11.27, 7.49], [10.55, 3.07, 5.53], [10.92, 6.73, 8.96], [5.86, 4.92, 10.69], [8.16, 3.94, 3.85], [5.46, 3.74, 4.46], [9.09, 4.1, 7.94], [6.06, 2.27, 6.91], [0.74, 7.47, 2.07], [5.15, 9.88, 3.81], [9.11, 4.98, 10.69], [0.94, 1.26, 4.06], [3.54, 6.47, 11.11], [9.18, 5.62, 5.79], [5.65, 1.15, 4.55], [9.13, 11.09, 9.71], [0.56, 4.43, 8.62], [5.6, 0.77, 1.8], [11.03, 0.27, 0.21], [4.42, 2.1, 11.07], [9.68, 2.81, 1.11], [10.52, 10.98, 6.38], [9.33, 7.91, 6.32], [3.25, 5.44, 5.38], [5.36, 9.84, 0.78], [0.55, 5.98, 5.57], [7.84, 5.3, 1.51], [7.78, 7.4, 8.39], [1.48, 8.35, 8.91], [9.85, 1.21, 3.34], [1.75, 10.46, 5.61], [9.45, 7.21, 3.53], [3.32, 9.1, 10.54], [3.54, 0.12, 9.89], [9.85, 9.51, 1.8], [1.48, 3.84, 4.24], [7.02, 8.2, 5.28]], "Te": [[1.68, 4.51, 6.01], [7.02, 0.81, 6.02], [3.02, 6.64, 3.76], [8.3, 1.44, 2.3], [6.62, 4.9, 3.27], [11.22, 0.71, 7.74], [7.81, 1.11, 9.69], [8.52, 3.86, 6.05], [4.1, 4.73, 0.29], [7.07, 6.28, 0.01], [1.48, 8.97, 1.38], [5.21, 8.8, 5.45], [8.84, 9.02, 3.35], [2.92, 0.77, 5.93], [4.42, 6.6, 8.31], [1.33, 5.97, 9.46], [9.99, 4.69, 1.02], [11.19, 2.81, 3.76], [10.99, 8.7, 8.79], [7.15, 9.08, 9.29], [3.31, 2.11, 9.51], [0.16, 10.4, 4.62]], "Ti": [[10.19, 4.1, 9.35], [2.85, 9.84, 8.82], [6.15, 10.3, 2.42], [2.05, 0.89, 2.36], [5.07, 3.71, 6.32], [0.09, 1.99, 11.27], [10.42, 7.05, 5.17], [4.61, 0.14, 0.13], [5.14, 2.13, 3.15], [7.7, 6.91, 6.59], [9.66, 10.32, 0.1], [4.39, 8.17, 0.31]]}}, "density": {"method": "The volume that VASP's r²SCAN+rVV10 gave after the learned potential's quench.", "known_error": "It was 4% from the measured density (root mean square) in 45 oxide glasses and dense films.", "g_per_cm3": 5.07}, "thermal_conductivity": {"method": "Calculated by the harmonic theory of Allen and Feldman, in r²SCAN+rVV10 without spin, by our plane-wave PAW DFT code. That relaxed the cell's atoms again at its volume, to 0.003 eV/Å, and found its force constants by perturbation theory, at 500 eV and Γ. They were interpolated to 4×4×4 wavevectors, with the long-ranged forces of the Born charges. A mode's diffusivity sums its couplings to the others by the heat flux, and we gave that sum's delta function a Gaussian's standard deviation of 1 meV, which is four spacings of the lower half of the modes. The modes have Bose–Einstein statistics, and the structure is frozen at every temperature. Anharmonicity, the long free paths of sound waves, any electrons' heat and a film's interfaces are left out.", "known_error": "It usually reads low, and it failed its check on films. For about 55 bulk oxide glasses at room temperature, it gave a median 0.8 of the measured value, and 0.65 to 1.1 for eight in ten. About a quarter of those were measured as diffusivities, which we multiplied by our own heat capacities. For 19 oxide and nitride films the median was 0.8 too, but that range was 0.5 to 1.6, and it predicted the changes between one laboratory's films no better than assuming none. In–Zn and In–Ga–Zn oxides read 0.45 to 0.75, and no oxide of Hf or Zr could be checked. Other temperatures are nearly unchecked, and the cold values can be much lower still, as Si₃N₄'s was at 100 K.", "cautions": ["Some of these results are doubtful; see the notes after them."], "at_300_k_w_per_m_k": 0.668, "along_x_y_and_z_at_300_k_w_per_m_k": [0.675, 0.699, 0.629], "by_temperature_w_per_m_k": {"100 K": 0.355, "150 K": 0.475, "200 K": 0.561, "250 K": 0.623, "300 K": 0.668, "400 K": 0.724, "500 K": 0.756, "600 K": 0.775}, "notes_on_the_results": {"cautions": ["In this cell, some interpolated modes away from Γ are imaginary, and are left out."]}}, "dielectric_response": {"method": "Perturbation theory in r²SCAN+rVV10 by our DFT code, on a shifted 2×2×2 mesh, with the ions' part from the harmonic modes at Γ. One soft mode can dominate that part in a cell.", "known_error": "These weren't themselves checked against measurements. In 356 oxide cells both constants were a median 2% above those of a method in VASP, whose static constant erred by about 25% against measured oxides. That one was 1.6 to 1.8 times too high for five of nine films with much La or Zr, and only 0.4 to 0.6 of the four highest measured constants, those of Nb₂O₅, SrTa₂O₆, LaLuO₃ and a bismuth borate.", "electronic_dielectric_constant": 4.95, "static_dielectric_constant": 31.3, "mean_born_charges_e": {"O": -2.4, "Te": 4.52, "Ti": 5.33}}, "run_times": ["r²SCAN+rVV10 relaxation, perturbation theory with a field and Allen–Feldman sums in our DFT code (102 atoms): 784 s on 16 vCPUs (AMD EPYC)."]}